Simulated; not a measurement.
{"formula": "Mg2CdZnO4", "space_group": "I-42m", "property": "point defect", "of": {"defect": "Li on Zn's site"}, "method": {"name": "r²SCAN supercell at one k-point, searched from several starting structures in PBEsol, corrected for its size, and set against HSE06's band edges", "program": "VASP 6.6.1, with our DFT code for the band edges and the permittivity, and pydefect 0.10.1 for the correction", "known_error": "Twenty-four acceptors' levels were 0.26 eV from measured ones on average, and mostly too deep, and localised holes were up to 0.8 eV too deep; formation energies were 0.5 eV off for Schottky and Frenkel pairs, nearly all in halides, and a like calculation of neutral oxygen vacancies was 0.8 eV off."}, "notes": ["Charges from +1 to −1 were calculated, in a supercell of 80 atoms whose images lie 10.4 Å apart. There, at one mean-value k-point, away from Γ, VASP relaxed nine defect structures with PBEsol, and then, with r²SCAN, the best at each charge that the defect held. A relaxation stops, often at its first step in the second functional, once it is predicted to gain under 4 meV more in the first or 8 meV in the second, and that gain is counted. One that runs out of steps may have up to 50 meV left. The size correction (after Kumagai and Oba) uses a static permittivity of 7.2 to 7.5 by axis.", "The remaining notes are on the crystal's structure and ground state.", "The gap of an oxide of Zn, Cd, In or tetravalent Sn in r²SCAN is often half the real one."], "caution": "Some of these results are doubtful; see the notes after them.", "structure": {"cell": {"a": 4.707, "c": 9.241}, "sites": [["Mg", "4d", 0, 0.5, 0.25], ["Cd", "2a", 0, 0, 0], ["Zn", "2b", 0, 0, 0.5], ["O", "8i", 0.2304, 0.2304, 0.3649]], "relaxed_in": "r²SCAN", "starting_structure": "a calculated one from the Alexandria database"}, "values": {"host_band_gap_eV": 2.99, "stable_charges": [0, -1], "further_charges_may_be_stable": true, "transition_levels": [{"charges": "0/-1", "above_valence_band_eV": 1.12, "below_conduction_band_eV": 1.86, "kind": "hole localised at the defect"}], "formation_energy_with_fermi_level_at_valence_band_top_eV": {"+1": 1.86, "0": 1.69, "-1": 2.82}, "formation_energy_with_fermi_level_in_mid_gap_eV": 1.32, "growth_for_these_energies": {"favours_the_defect": "most", "chemical_potentials_from_elements_at_0_K_eV": {"Li": -2.47, "Zn": -2.17}, "in_equilibrium_with": ["the phases into which the crystal would decompose, in its place", "O₂ gas at 1000 K and 1 bar", "solid ZnO from the Materials Project", "solid Li₁₀Zn₄O₉ from the Materials Project"]}, "unpaired_electrons": {"0": 1, "-1": 0}, "capture_of_a_carrier": {"charge_before": 0, "captures": "electron", "zero_phonon_line_eV": 1.86, "relaxation_energy_eV": 0.86, "mean_phonon_energy_meV": 52, "huang_rhys_factor": 16.5, "classical_barrier_to_nonradiative_capture_eV": 0.3, "emission_peak_if_radiative_eV": 1.01, "emission_width_at_300_K_eV": 0.57}}, "ground_state": {"method": "r²SCAN", "program": "our DFT code", "energy_above_hull_meV_per_atom": 99, "magnetic_order": "none"}, "notes_on_the_results": {"notes": ["Aligned by the mean electrostatic potential, HSE06's valence-band top lies 0.83 eV below r²SCAN's, and its conduction-band bottom 0.26 eV above r²SCAN's, whose gap is 1.90 eV with the supercell's settings. Unless it is said below, a deep level stays put while those edges move, so its depth changes by that edge's shift.", "At the level (0/−1) the hole is localised on a single O (one with 1 Cd, 1 Li and 2 Mg neighbours). Its energy is taken from the orbital that it empties, in the distorted cell with that orbital filled, since r²SCAN would spread it out, and moves with the valence-band top from r²SCAN to HSE06. It isn't known whether the defect can turn positive, since no starting structure put a second hole into the first one's distortion.", "At a charge of −1, it has 4 O at 1.97 to 2.00 Å, where Zn had 4 O at 1.98 Å. At a charge of 0 the defect has the localised hole. 74% of its orbital is on one O. The O's 2 bonds to Mg, of 1.94 Å, lengthen by 0.07 Å, its bond to Li, of 1.99 Å, lengthens by 0.41 Å, and its bond to Cd, of 2.14 Å, lengthens by 0.09 Å. The O moves 0.23 Å relative to those neighbours.", "At a charge of +1 it or the atoms near it can rearrange, but the best such structure that was found misses being stable by 0.17 eV where it comes nearest: it has 4 O at 1.86 to 1.97 Å, where Zn had 4 O at 1.98 Å, and lies 0.3 Å off the site, and 2 O atoms have moved 0.8 Å off their sites, and two O have formed a bond of 1.53 Å.", "These energies put the crystal 99 meV per atom above its competing phases of other formulas, so it is taken as level with them, which narrows the chemical potentials' range or fixes them.", "At a charge of 0 the defect can capture an electron from the conduction-band bottom, which frees 1.86 eV. The atoms then move, by 2.2 amu^½ Å in mass-weighted distance, and give 0.86 eV to phonons, so the emission peaks at 1.01 eV. Of that relaxation, 0.26 eV is the correction for the cell's size, mostly for the ions' polarisation beyond it. The motion and its forces are only those within the cell. By the forces that set off that motion, the phonons' mean energy is 52 meV, and so the Huang–Rhys factor is 16. That makes the band 0.50 eV wide at half its height in the cold, and 0.57 eV at 300 K. The two states' parabolas cross 0.30 eV up, which is the classical barrier to capture without light. Any error in HSE06's gap passes into these energies. Stiff modes rule the phonons' mean energy, so the Huang–Rhys factor is a lower bound. In our tests in GaN, this method's emission peaks were 0.15 to 0.9 eV too low.", "Whether the perfect crystal traps a hole as deeply isn't known.", "O₂ is taken as no richer than at 1000 K and 1 bar, and all else is at 0 K. With the Fermi level less than 0.17 eV below the conduction-band bottom its energy is below zero, so it would form until it had pushed the Fermi level back. No growth is in equilibrium with so unstable a crystal. Its own atoms' chemical potentials are on average 0.10 eV higher than those that are used, and one element's may be many times that, which would shift the formation energies, but not the levels.", "Only the nearest neighbours are listed, so longer bonds may be left out. HSE06 often makes so wide a gap too narrow, by a few tenths of an eV or, in the widest, by over 2 eV, so levels may lie further from one edge or both than is given, and one just inside the true gap may be missed. The edges' error also passes into the formation energies of charged states, and of those with a shallow or localised carrier."]}, "run_times": {"this_property": ["Our DFT code, r²SCAN single point (8 atoms, 5×5×5 k-mesh): 4 s on 4 vCPUs (AMD EPYC 9R45).", "Our DFT code, HSE06 single point with band energies (8 atoms, 5×5×5 k-mesh, bands at 1 k-point): 26 s on 16 vCPUs (Intel Xeon).", "Our DFT code, r²SCAN single point with band energies (8 atoms, 6×6×6 k-mesh, bands at 4 k-points): 7 s on 4 vCPUs (Intel Xeon).", "Our DFT code, r²SCAN DFPT Γ-point phonons, permittivity and Born charges with their ground state (8 atoms, 128 k-points, further k-points of its own for the field's response): 39 s on 4 vCPUs (AMD EPYC).", "pydefect, finite-size charge corrections, 14 runs: 2 to 3 s each on 4 vCPUs (AMD EPYC), summing to 34 s.", "Its runs, timed or not, include those on the perfect crystal, and any on an element, but not those behind its hull of competing phases."]}}